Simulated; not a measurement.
{"formula": "Na2CaTeS4", "space_group": "Imma", "property": "spin–orbit splittings at the band edges", "method": {"name": "r²SCAN with spin–orbit coupling", "program": "dft", "known_error": "In our tests on 11 semiconductors with no atom heavier than tellurium, r²SCAN's split-off energies were typically 5% under the measured ones (in Carrier and Wei, arXiv:cond-mat/0403409), while its gaps are usually too narrow, and its spin splittings have had only one test against measurement (Sakano et al., arXiv:1205.3005)."}, "notes": ["The bands, and so the gap, were made self-consistent with spin–orbit coupling, with no atom moved.", "The crystal has an inversion, which with time reversal keeps every level twofold, so no band's spins are split.", "Coordinates of k are in the reciprocal axes of the conventional cell."], "caution": "The crystal's structure or ground state is in some doubt; see the notes after the results.", "structure": {"cell": {"a": 7.877, "b": 8.118, "c": 11.294}, "sites": [["Na", "4a", 0, 0, 0], ["Na", "4c", 0.25, 0.25, 0.25], ["Ca", "4b", 0, 0, 0.5], ["Te", "4d", 0.25, 0.25, 0.75], ["S", "8h", 0, 0.02, 0.7497], ["S", "8i", 0.2456, 0.25, 0.5141]], "relaxed_in": "r²SCAN", "starting_structure": "a calculated one from the Alexandria database"}, "values": {"r²SCAN_gap_without_the_coupling_eV": 0.86, "r²SCAN_gap_with_the_coupling_eV": 0.82, "valence_top_at": "zone-boundary point k = (0, 0, 1)", "conduction_bottom_at": "zone-boundary point k = (0, 0.5, 0.5)", "valence_spin_splitting_meV": 0, "valence_spin_splitting_coefficient_α_eV_Å": 0, "conduction_spin_splitting_meV": 0, "conduction_spin_splitting_coefficient_α_eV_Å": 0}, "ground_state": {"method": "r²SCAN", "program": "dft", "energy_above_hull_meV_per_atom": 82, "magnetic_order": "none"}, "notes_on_the_results": {"notes": ["Without the coupling, neither edge is a threefold level that lies clear of the other bands, so no split-off energy is given.", "The remaining notes are on the crystal's structure and ground state.", "Without spin–orbit coupling, a narrow gap in r²SCAN of a compound of Sb, Te, Hg or Tl can be too wide as well as too narrow."]}, "run_times": {"this_property": ["r²SCAN+SOC single point with band energies (16 atoms, 48 k-points, with a search for the band edges over many further k-points): 30 s on 16 vCPUs (Intel Xeon)."]}}